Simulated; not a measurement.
{"formula": "Sr2AgAu6Ge", "space_group": "C2/m", "property": "electric field gradients and quadrupole couplings", "method": {"name": "r²SCAN", "program": "dft", "known_error": "These runs use's own PAW data, which differ from the ground state's."}, "notes": ["The gradients are for atoms at rest. Vzz is the tensor's principal value of largest size. A coupling is the size of eQVzz/h, for the isotope's tabulated quadrupole moment Q (Stone, IAEA, INDC(NDS)-0833, 2021). A site's number counts its element's sites in the structure's order.", "Spin–orbit coupling is left out, which can move the gradients at and beside Au. In our tests it moved some heavy elements' by next to nothing, and Bi's in Bi₂Se₃ by over half."], "caution": "Some of these results are doubtful; see the notes after them.", "values": {"sites": {"Sr": {"Vzz_1e21_V_per_m2": 0.8, "asymmetry": 0.21, "isotope": "87Sr", "quadrupole_coupling_size_MHz": 5.89, "highest_NQR_line_MHz": 0.977}, "Ag": {"Vzz_1e21_V_per_m2": -11.5, "asymmetry": 0.15}, "Au1": {"Vzz_1e21_V_per_m2": -21.7, "asymmetry": 0.07, "Vzz_axis": "at 26° to its shortest bond (to Ge)", "isotope": "197Au", "quadrupole_coupling_size_MHz": 287, "highest_NQR_line_MHz": 144}, "Au2": {"Vzz_1e21_V_per_m2": -22.5, "asymmetry": 0.1, "Vzz_axis": "at 33° to its shortest bond (to Ge)", "isotope": "197Au", "quadrupole_coupling_size_MHz": 297, "highest_NQR_line_MHz": 149}, "Ge": {"Vzz_1e21_V_per_m2": -4.12, "asymmetry": 0.81, "isotope": "73Ge", "quadrupole_coupling_size_MHz": 19.5, "highest_NQR_line_MHz": 3.08}}}, "structure": {"cell": {"a": 12.615, "b": 5.543, "c": 9.059, "beta": 131.66}, "sites": [["Sr", "4i", 0.2624, 0, 0.8029], ["Ag", "2a", 0, 0, 0], ["Au", "4i", 0.2481, 0, 0.3958], ["Au", "8j", 0.0023, 0.2487, 0.742], ["Ge", "2d", 0, 0.5, 0.5]], "relaxed_in": "r²SCAN", "starting_structure": "a calculated one from the Alexandria database"}, "ground_state": {"method": "r²SCAN", "program": "dft", "energy_above_hull_meV_per_atom": 104, "magnetic_order": "none"}, "notes_on_the_results": {"notes": ["By Löwdin's projections in the DFT code, Au1's d orbitals hold 9.74 electrons, and dxy + dx²−y² − (dxz + dyz)/2 − dz² is +0.05, with z along the axis of Vzz; Au2's d orbitals hold 9.70 electrons, and dxy + dx²−y² − (dxz + dyz)/2 − dz² is +0.06, with z along the axis of Vzz. These counts move charge from anions to cations, so they compare only between sites with like neighbours, and to about 0.03 electron. A positive imbalance makes Vzz more positive, but uneven p orbitals, which aren't counted, often outweigh it.", "The gradient at Au1 and Au2 is less sure than the known error says. Those of linear gold(I) were 11 to 38% too small, and those of square-planar gold(III) up to 1.9 mm/s off, most of all where the measured one is near zero.", "At Sr, Ag and Ge, a coarser mesh of k-points may change the gradient by up to a quarter, or by 0.04 × 10²¹ V/m² where it is small.", "Where the asymmetry is near 1, Vzz's sign and axis say little."]}, "run_times": {"this_property": ["r²SCAN single point with electric field gradients (10 atoms, 1,620 k-points): 70 s on 16 vCPUs (Intel Xeon).", "r²SCAN single point with electric field gradients on a coarser k-mesh as a check (10 atoms, 864 k-points): 64 s on 16 vCPUs (Intel Xeon).", "r²SCAN single point (10 atoms, 384 k-points): 20 s on 16 vCPUs (Intel Xeon).", "Together these used 41 vCPU-minutes."]}}